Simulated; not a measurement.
{"material": "AlN with B on 8.33% of the cation sites, stress-free", "wanted": "its permittivity, stiffness and piezoelectric constants", "series": ["AlN with 4 X on cation sites, in a cell of 48 formula units, stress-free: the element X changes", "AlN with n B on cation sites, in a cell of 48 formula units, stress-free: the number n changes", "Wurtzites with 4 B on cation sites, in a cell of 48 formula units, stress-free: the host changes", "AlN with 4 B on cation sites, in a cell of 48 formula units, stress-free: the dopants' arrangement changes"], "method": "Plane-wave PAW DFT in our DFT code, at 0 K, in a neutral periodic cell of 48 formula units, Al44B4N48, with a smooth cutoff centred at 570 eV (510 in HSE06). Structures were searched with the learned potential PET-MAD, and relaxed on the forces of r²SCAN+rVV10. The cations are in one fixed quasi-random arrangement. The cell's a and c are relaxed, and it keeps its hexagonal shape. Values in r²SCAN, PBEsol, LDA and HSE06 are each relaxed again in that functional, on its own lattice. Gaps are between the last filled and the first empty level on four k-points that include Γ, after a search for lower electronic states. Optical permittivities and Born charges are by perturbation theory, on k-points that our DFT code refines. The ions' harmonic response, the stiffness and the Berry phases are by finite differences on the k-point (¼, ¼, ¼), and in HSE06 on those four points.", "definitions": "Permittivities are relative and at fixed strain, stiffnesses are at fixed field, and piezoelectric constants are the proper ones. All are those of one domain, with no part from moving walls, hopping defects or a change of phase. Axis 3 is c, from a cation to the anion that it bonds along c, and the tensors are averaged about it. d33f = e33/C33 and e31f = e31 − e33·C13/C33 are a clamped film's, kt² = e33²/(e33² + ε₀·ε33·C33), and the sound speed is the longitudinal one at open circuit. The effective polar frequency is that at which one vibration with all the Born charges' strength would give the ions' part of the permittivity. The shifts are means along axis 3, for a field or a strain along it, and linearity is tested only there. Coordinations are Hoppe's effective ones.", "known_errors": ["Mean errors of r²SCAN+rVV10 against measurements at room temperature, with marks that were set beforehand: undoped wurtzites' stiffness, 5% on 15 values (mark 10%); undoped wurtzites' piezoelectric constants, 17% on 6 values (mark 20%); undoped wurtzites' static permittivity, 8% on 5 values (mark 15%); AlScN's stiffness, 5% on 14 values (mark 10%) and 8% on 6 changes with doping (mark 50%); AlScN's piezoelectric constants e, 10% on 11 values (mark 20%) and 22% on 2 changes with doping (mark 50%); AlScN's piezoelectric constants d, 13% on 7 values (mark 30%); d33 in wurtzite alloys other than AlScN, 57% on 4 values (mark 30%), which misses; their gain in d33, 37% on 6 changes with doping (mark 50%); AlN alloys' coupling, 36% on 7 values (mark 30%) and 65% on 2 changes with doping (mark 50%), which misses; AlN alloys' sound speed, 6% on 5 values (mark 7%) and 20% on 3 changes with doping (mark 50%); AlN alloys' static permittivity, 19% on 8 values (mark 20%); wurtzites' optical permittivity, 12% on 11 values (mark 10%) and 37% on 5 changes with doping (mark 50%), which misses.", "For AlN and its alloys alone, the sizes were off by these amounts: static permittivity −35 to +15% (9 values); constants e −13 to +24% (14 values); constants d −22 to +28% (9 values); coupling −4 to +94% (7 values); stiffness −16 to +14% (19 values); optical permittivity −6 to −3% (3 values).", "Most alloys' measured values are films' or resonators', and laboratories differ by up to about half, so that error may not all be the method's. Strained films, GaN's piezoelectric constants and hosts other than AlN, GaN and ZnO weren't checked against measurements.", "Against denser k-meshes, in three alloys, the semilocal permittivities, stiffnesses and e33 moved by 0.2% at most, and the shears' e by under 2%.", "In 8 polar cells VASP, along our DFT code's patterns of shifts, differed on average by 12.6% in the ions' part of ε33, 1.2% in e33 and 0.3% in C33.", "In 12 nitride alloys, the standard deviation between two or three quasi-random arrangements was 0 to 8% in e33, 1 to 12% in d33f and 0 to 5% in ε33."], "phases": {"wurtzite": {"static_permittivity_33": {"r²SCAN+rVV10": 9.61, "r²SCAN": 9.65, "PBEsol": 10.18, "LDA": 9.89, "HSE06": 9.52}, "static_permittivity_11": {"r²SCAN+rVV10": 8.15, "r²SCAN": 8.18, "PBEsol": 8.59, "LDA": 8.36, "HSE06": 8.05}, "optical_permittivity_33": {"r²SCAN+rVV10": 4.45, "r²SCAN": 4.44, "PBEsol": 4.84, "LDA": 4.74, "HSE06": 4.38}, "optical_permittivity_11": {"r²SCAN+rVV10": 4.27, "r²SCAN": 4.25, "PBEsol": 4.62, "LDA": 4.53, "HSE06": 4.2}, "e33_C_per_m2": {"r²SCAN+rVV10": 1.39, "r²SCAN": 1.33, "PBEsol": 1.51, "LDA": 1.58, "HSE06": 1.44}, "e31_C_per_m2": {"r²SCAN+rVV10": -0.54, "r²SCAN": -0.51, "PBEsol": -0.6, "LDA": -0.63, "HSE06": -0.56}, "e15_C_per_m2": {"r²SCAN+rVV10": -0.24, "r²SCAN": -0.22, "PBEsol": -0.29, "LDA": -0.31, "HSE06": -0.26}, "d33_pm_per_V": {"r²SCAN+rVV10": 4.6, "r²SCAN": 4.4, "PBEsol": 5.5, "LDA": 5.5, "HSE06": 4.8}, "d31_pm_per_V": {"r²SCAN+rVV10": -1.9, "r²SCAN": -1.8, "PBEsol": -2.3, "LDA": -2.3, "HSE06": -2.0}, "d15_pm_per_V": {"r²SCAN+rVV10": -1.9, "r²SCAN": -1.7, "PBEsol": -2.5, "LDA": -2.6, "HSE06": -2.0}, "d33f_pm_per_V": {"r²SCAN+rVV10": 3.51, "r²SCAN": 3.38, "PBEsol": 4.12, "LDA": 4.1, "HSE06": 3.66}, "e31f_C_per_m2": {"r²SCAN+rVV10": -0.93, "r²SCAN": -0.89, "PBEsol": -1.06, "LDA": -1.11, "HSE06": -0.98}, "thickness_coupling_kt2_percent": {"r²SCAN+rVV10": 5.4, "r²SCAN": 5.0, "PBEsol": 6.5, "LDA": 6.9, "HSE06": 5.9}, "C33_GPa": {"r²SCAN+rVV10": 396, "r²SCAN": 394, "PBEsol": 367, "LDA": 385, "HSE06": 394}, "C11_GPa": {"r²SCAN+rVV10": 424, "r²SCAN": 422, "PBEsol": 395, "LDA": 414, "HSE06": 424}, "C12_GPa": {"r²SCAN+rVV10": 144, "r²SCAN": 141, "PBEsol": 140, "LDA": 148, "HSE06": 145}, "C13_GPa": {"r²SCAN+rVV10": 113, "r²SCAN": 111, "PBEsol": 112, "LDA": 118, "HSE06": 115}, "C44_GPa": {"r²SCAN+rVV10": 128, "r²SCAN": 128, "PBEsol": 117, "LDA": 122, "HSE06": 129}, "sound_speed_along_c_km_per_s": {"r²SCAN+rVV10": 11.25, "r²SCAN": 11.23, "PBEsol": 10.94, "LDA": 11.09, "HSE06": 11.25}, "gap_eV": {"r²SCAN+rVV10": 4.94, "r²SCAN": 4.95, "PBEsol": 4.16, "LDA": 4.45, "HSE06": 5.68}, "lattice_constants_A": {"r²SCAN+rVV10": [3.061, 4.906], "r²SCAN": [3.065, 4.913], "PBEsol": [3.069, 4.914], "LDA": [3.046, 4.876], "HSE06": [3.061, 4.9]}, "what_explains_them_in_r²SCAN+rVV10": {"c_over_a": 1.603, "mean_u": 0.3816, "least_and_most_buckling_of_a_column_A": [0.53, 0.71], "volume_per_cation_site_A3": 19.91, "density_g_per_cm3": 3.306, "by_element": {"Al": {"coordination": 4.0, "bond_A": 1.883, "bader_charge_e": 2.5, "born_charge_11_33_e": [2.53, 2.7], "shift_against_N_pm_per_MV_per_cm": 0.21, "shift_against_N_pm_per_percent_of_strain": 0.95}, "B": {"coordination": 4.0, "bond_A": 1.66, "bader_charge_e": 2.19, "born_charge_11_33_e": [2.35, 2.35], "shift_against_N_pm_per_MV_per_cm": 0.23, "shift_against_N_pm_per_percent_of_strain": -0.36}, "N": {"coordination": 3.8, "bond_A": 1.851, "bader_charge_e": -2.47, "born_charge_11_33_e": [-2.52, -2.67]}}, "largest_shear_stress_that_the_held_shape_leaves_GPa": 0.2, "effective_polar_frequency_11_33_per_cm": [674, 619], "ions'_part_of_the_permittivity_33": {"linear": 5.16, "between fields of ±1 MV/cm": 5.16}, "with_the_ions_clamped": {"e33_C_per_m2": -0.45, "C33_GPa": 494}, "ions'_part_of_e33_C_per_m2": {"linear": 1.84, "between strains of ±0.5%": 1.84}}}}, "changes": {"from": "AlN, stress-free", "the wurtzite phase's static permittivity along c": {"r²SCAN+rVV10": 0.46, "r²SCAN": 0.48, "PBEsol": 0.39, "LDA": 0.36, "HSE06": 0.37, "methods_agree_on_the_sign": "yes"}, "the wurtzite phase's e33, in C/m²": {"r²SCAN+rVV10": -0.12, "r²SCAN": -0.13, "PBEsol": -0.08, "LDA": -0.06, "HSE06": -0.09, "methods_agree_on_the_sign": "yes"}, "the wurtzite phase's d33 with its plane clamped, in pm/V": {"r²SCAN+rVV10": -0.41, "r²SCAN": -0.43, "PBEsol": -0.36, "LDA": -0.33, "HSE06": -0.36, "methods_agree_on_the_sign": "yes"}, "the wurtzite phase's thickness coupling kt², in %": {"r²SCAN+rVV10": -1.4, "r²SCAN": -1.4, "PBEsol": -1.1, "LDA": -1.0, "HSE06": -1.2, "methods_agree_on_the_sign": "yes"}, "the wurtzite phase's C33, in GPa": {"r²SCAN+rVV10": 12, "r²SCAN": 10, "PBEsol": 13, "LDA": 14, "HSE06": 13, "methods_agree_on_the_sign": "yes"}}, "r²SCAN+rVV10_structure_of_the_wurtzite_phase": {"cell_A": [[9.184, 0.0, 0.0], [0.0, 10.605, 0.0], [0.0, 0.0, 9.813]], "fractional_positions": {"Al": "0.0007 0.9979 0.0005; 0.1682 0.2500 0.0001; 0.9991 0.1669 0.2499; 0.1728 0.4175 0.2546; 0.0049 0.0008 0.5004; 0.1725 0.2473 0.5007; 0.9997 0.1659 0.7514; 0.1727 0.4158 0.7436; 0.0014 0.4994 0.0005; 0.1691 0.7503 0.9996; 0.9971 0.6666 0.2503; 0.1722 0.9176 0.2556; 0.0064 0.5020 0.5009; 0.1738 0.7471 0.5013; 0.9990 0.6670 0.7512; 0.1703 0.9166 0.7437; 0.3341 0.9996 0.9985; 0.4986 0.2541 0.9932; 0.3368 0.1633 0.2534; 0.4972 0.4234 0.2526; 0.4941 0.2538 0.5044; 0.3355 0.1695 0.7451; 0.3346 0.4992 0.9922; 0.5020 0.7485 0.0039; 0.3379 0.6601 0.2544; 0.4995 0.9146 0.2550; 0.4962 0.7475 0.4947; 0.3388 0.6604 0.7442; 0.4983 0.9163 0.7440; 0.6647 0.0002 0.0000; 0.8327 0.2514 0.0012; 0.6648 0.1699 0.2501; 0.8306 0.4237 0.2514; 0.6598 0.0035 0.5006; 0.8333 0.2524 0.5007; 0.6647 0.1726 0.7508; 0.8279 0.4173 0.7499; 0.6623 0.5028 0.9986; 0.8283 0.7475 0.0048; 0.8283 0.9132 0.2515; 0.6564 0.5016 0.4983; 0.8305 0.7491 0.4947; 0.6616 0.6625 0.7493; 0.8306 0.9151 0.7493", "B": "0.3351 0.9994 0.5044; 0.5001 0.4171 0.7452; 0.3400 0.4950 0.5052; 0.6646 0.6667 0.2542", "N": "0.9998 0.9958 0.1942; 0.1695 0.2492 0.1942; 0.0013 0.1692 0.4410; 0.1883 0.4225 0.4507; 0.9992 0.9983 0.6914; 0.1659 0.2483 0.6904; 0.9997 0.1662 0.9438; 0.1671 0.4162 0.9363; 0.0033 0.4989 0.1937; 0.1703 0.7499 0.1943; 0.0026 0.6699 0.4408; 0.1875 0.9229 0.4498; 0.9998 0.4999 0.6919; 0.1692 0.7464 0.6917; 0.9988 0.6680 0.9446; 0.1683 0.9169 0.9368; 0.3362 0.9982 0.1881; 0.4996 0.2563 0.1886; 0.3360 0.1478 0.4486; 0.4792 0.4233 0.4441; 0.3355 0.0026 0.6713; 0.5000 0.2697 0.6967; 0.3338 0.1655 0.9371; 0.4990 0.4189 0.9168; 0.3338 0.4993 0.1825; 0.5163 0.7414 0.2012; 0.3343 0.6441 0.4491; 0.4805 0.9232 0.4481; 0.3515 0.4900 0.6785; 0.5013 0.7494 0.6851; 0.3354 0.6666 0.9378; 0.4990 0.9149 0.9380; 0.6641 0.0013 0.1932; 0.8320 0.2542 0.1928; 0.6627 0.1721 0.4423; 0.8320 0.4211 0.4435; 0.6646 0.0042 0.6916; 0.8340 0.2508 0.6918; 0.6662 0.1676 0.9418; 0.8310 0.4187 0.9428; 0.6633 0.5184 0.1968; 0.8139 0.7401 0.1991; 0.6640 0.6675 0.4216; 0.8313 0.9190 0.4426; 0.6474 0.4915 0.6928; 0.8290 0.7461 0.6875; 0.6651 0.6670 0.9380; 0.8321 0.9148 0.9429"}}, "run_times": ["one phase's search with PET-MAD, and its r²SCAN+rVV10 relaxations in our DFT code (96 atoms): 126 s on 4 vCPUs (AMD EPYC).", "one phase's search with PET-MAD, and its r²SCAN+rVV10 relaxations in our DFT code (96 atoms): 102 s on 8 vCPUs (AMD EPYC).", "r²SCAN+rVV10 relaxations and responses to fields and strains, for 1 phase, in our DFT code (96 atoms): 704 s on 8 vCPUs (AMD EPYC).", "the phases relaxed again in r²SCAN, in our DFT code, with steps from PET-MAD (96 atoms): 54 s on 4 vCPUs (AMD EPYC).", "r²SCAN relaxations and responses to fields and strains, for 1 phase, in our DFT code (96 atoms): 515 s on 8 vCPUs (AMD EPYC).", "the phases relaxed again in PBEsol, in our DFT code, with steps from PET-MAD (96 atoms): 31 s on 4 vCPUs (AMD EPYC).", "PBEsol relaxations and responses to fields and strains, for 1 phase, in our DFT code (96 atoms): 303 s on 8 vCPUs (AMD EPYC).", "the phases relaxed again in LDA, in our DFT code, with steps from PET-MAD (96 atoms): 33 s on 4 vCPUs (AMD EPYC).", "LDA relaxations and responses to fields and strains, for 1 phase, in our DFT code (96 atoms): 262 s on 8 vCPUs (AMD EPYC).", "HSE06 relaxations and responses to fields and strains, for 1 phase, in our DFT code (96 atoms): 97 s on one H200."]}